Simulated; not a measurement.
{"formula": "Cu8SeS5", "space_group": "F-43m", "property": "orbital make-up of the electronic states", "method": {"name": "r²SCAN, with Löwdin's projections of the states", "program": "our DFT code", "known_error": "In our tests on 61 crystals, our DFT code and VASP agreed within 0.05 eV on a centre and 1 point on a share nine times in ten, but another choice of orbitals often changes a share by 10 to 60% of itself, and typically moves a centre by 0.1 eV, or by 0.3 for an early metal's d and 0.7 for a metal's p."}, "notes": ["Our DFT code projects the states on free atoms' orbitals, made orthogonal by Löwdin's method, and our own script averages over energy, so counts and shares are approximate.", "A shell's centre is the mean energy of the middle 80% of its filled states, over all its element's atoms, and its marks are the means around their 10% and 90% points. Its count includes its share of the bonds, so a formally empty shell has one too.", "Energies are from the Fermi level, and states are counted down to −12 eV, or −17 for Se 4p and S 3p. A shell may have gaps between its marks, so its centre is a mean and needn't be a level. Weight in a distant band can pull a mark far out, and the centre too.", "Densities of states are of both spins, and are converged to about 5%, except beside narrow peaks and in dips. Those at the Fermi level are averaged over about 0.1 eV, so beside a steep edge they take in its tail.", "The rest of the states lies in shells that aren't named, such as most elements' outer s, or in no orbital, as between the atoms. Most metals' empty p shells aren't projected on, so their neighbours' counts and shares take in part of that weight.", "These states are calculated without spin–orbit coupling, which would split Se 4p."], "values": {"filled_shells": {"Cu 3d": {"electrons_per_atom": 9.6, "centre_eV": -2.32, "lower_mark_eV": -4.2, "upper_mark_eV": -1.0}, "Se 4p": {"electrons_per_atom": 4.9, "centre_eV": -3.06, "lower_mark_eV": -4.8, "upper_mark_eV": -0.6}, "S 3p": {"electrons_per_atom": 4.9, "centre_eV": -4.17, "lower_mark_eV": -6.4, "upper_mark_eV": -0.6}}, "states_at_the_fermi_level_per_eV_per_atom": 0.26, "mean_states_per_eV_per_atom_in_ranges_from_the_fermi_level": {"−1.5 to 0 eV": 1.02, "−0.3 to 0 eV": 0.4, "0 to 0.3 eV": 0.44, "0 to 1.5 eV": 0.19}, "shares_at_the_fermi_level_percent": {"Cu 3d": 48, "S 3p": 41, "Se 4p": 5, "the rest": 6}, "states_at_the_fermi_level_per_eV_per_atom_of_its_element": {"Cu 3d": 0.22, "Se 4p": 0.19, "S 3p": 0.31}}, "structure": {"cell": {"a": 9.759}, "sites": [["Cu", "16e", 0.3826, 0.3826, 0.3826], ["Cu", "16e", 0.8604, 0.8604, 0.8604], ["Se", "4a", 0, 0, 0], ["S", "4c", 0.25, 0.25, 0.25], ["S", "16e", 0.6231, 0.6231, 0.6231]], "relaxed_in": "r²SCAN", "starting_structure": "a calculated one from the Alexandria database"}, "ground_state": {"method": "r²SCAN", "program": "our DFT code", "energy_above_hull_meV_per_atom": 65, "magnetic_order": "none"}, "notes_on_the_results": {"notes": ["Within 1.5 eV of the Fermi level the density of states, per eV and atom and averaged over about 0.1 eV, is highest (1.34) at −0.60 eV. Within 1.5 eV of the Fermi level it is lowest (0.000) at the upper end of that range."]}, "run_times": {"this_property": ["Our DFT code, r²SCAN single point with density of states (14 atoms, 7×7×7 k-mesh, 12×12×12 k-mesh for the density of states): 27 s on 16 vCPUs (AMD EPYC)."]}}